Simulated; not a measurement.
{"material": "amorphous SiO₂/largely crystalline HfO₂ with an oxide layer of 50% Lu and 50% Sc", "family": "dipole layers between amorphous silica and largely crystalline hafnia", "design": {"dopant": "Sc", "codopant": "Lu", "share": 50}, "added_cations_1e14_per_cm2": {"Lu": 3.63, "Sc": 3.63}, "method": "Learned potentials made this structure. NEP89 quenched the two films, and PET-MAD relaxed them, and then, with every mass set to 25 u, melted the middle of the stack at 5000 K, held it at 3200 K for 4.5 ps, cooled it to 1400 K in 9 ps and then to 100 K, and relaxed it. r²SCAN at 500 eV (PAW, Γ point, dipole correction) then relaxed it for up to 12 steps, towards 0.12 eV/Å. Atoms tagged 0 stayed where the potentials put them, and those tagged 2 moved as one body. The undoped stacks' and crystalline oxides' values were calculated beforehand in the DFT code, with the same PAW files. A threshold shift is the vacuum step of a blank, which is the same stack with a layer of HfO₂, less this stack's.", "check_against_measurements": "This method missed its check: for six elements, differences between mean shifts were 0.32 V off, where 0.25 was allowed and predicting no change gives 0.44. That supports a large change's direction, and not its size. The other quantities are unchecked. No measured shift was compared for Lu. Measured with Sc alone, in other stacks: −0.05 V for a whole film of its oxide, with fixed charge taken out (Adachi et al., ECS Transactions 11(4), 157, 2007).", "limits": "There is no silicon channel, gate metal or fixed charge, and the layer was put at the interface by hand. The potentials have no explicit long-range electrostatics. PET-MAD's energies favour large dipoles more than r²SCAN's do, so it probably exaggerates differences between layers. The slab's free faces can set its gap. The melt's height is fixed by an assumed volume for each oxide, which the added thickness mostly repeats.", "note": "This is one small glass. Its step scatters from glass to glass by 0.6 to 1.2 V, depending on the layer, so only the mean of many is a prediction. A state's shares are as the DFT code divides it among the atoms, and another division would give other shares.", "zero_of_the_shifts": "The blank only adds HfO₂ to HfO₂, which should shift nothing, yet its vacuum step lies 0.26 ± 0.05 V from that of the stack with no layer, for an unknown cause. So the zero of these shifts is unsure by about that much, and those from the blank were mostly more negative than the measured ones. This layer's mean shift is negative from the blank and positive from the stack with no layer, so the calculation doesn't show which way it moves a threshold.", "threshold_shift_of_all_cells_V": {"mean": -0.151, "standard_error": 0.079, "cells": 128, "mean_from_the_stack_with_no_layer": 0.113}, "r2SCAN": {"vacuum_step_hafnia_less_silica_eV": -1.335, "slab_gap_eV": 3.993, "highest_filled_state_shares": {"Si": 0.02, "O": 0.82, "Hf": 0.01, "Sc": 0.0, "Lu": 0.16}, "lowest_empty_state_shares": {"Si": 0.0, "O": 0.32, "Hf": 0.15, "Sc": 0.52, "Lu": 0.01}, "threshold_shift_V": -0.038, "largest_force_left_eV_per_angstrom": 0.107, "dopants": {"Lu": {"effective_coordination_number": 5.01, "oxygen_bond_angstrom": 2.227, "share_of_its_oxygens_on_Si": 0.25, "share_of_its_oxygens_on_Hf": 0.69}, "Sc": {"effective_coordination_number": 4.98, "oxygen_bond_angstrom": 2.072, "share_of_its_oxygens_on_Si": 0.24, "share_of_its_oxygens_on_Hf": 0.71}}, "Si_O_Si_bridges": 43, "oxygens_on_one_Si": 10, "O_O_bonds": 0}, "structure_from_the_learned_potentials": {"cell_angstrom": [10.5, 10.5, 29.0], "elements": "Si Si Si O Si O Si O O O O Si Si Si Si O O Si O Si Si O O Si O Si O O Si O O Si O Si O Si Si O Si Si Si O O O O O O O O Si O O O O Si O O O O O O O O O O O O O O O O O O Hf Hf O O O O O O O O O Hf O O O O O O O O Hf O O O Hf O Hf O O Hf O Hf Hf Hf O O O Hf O O Hf Hf O O Hf O O Hf Hf O O O Hf Hf O O Hf Hf O Hf O O O O Hf Hf O O Hf O O O O O Sc O O Lu O Sc Lu O Lu Sc Sc O O O O O Lu", "tags": "10111100011101110101110110100110100001000111000001010100100100000101011121111211211122212221211122121122112222222211222211212111121121211212122111111111111111111111", "positions_angstrom": [[3.422, 5.467, 11.228], [4.583, 10.281, 6.272], [7.159, 7.124, 10.932], [1.102, 10.415, 13.864], [10.203, 7.884, 12.454], [8.476, 3.757, 10.2], [7.96, 3.932, 8.658], [3.571, 0.845, 5.514], [2.392, 4.998, 7.776], [8.274, 3.627, 14.359], [5.953, 6.828, 9.873], [5.33, 7.002, 13.163], [2.43, 1.911, 6.031], [3.781, 0.311, 11.254], [5.034, 2.826, 10.671], [2.92, 0.653, 9.94], [4.439, 0.126, 7.875], [9.279, 2.513, 13.818], [9.932, 1.533, 7.53], [8.157, 2.327, 10.915], [6.218, 9.624, 12.051], [4.095, 6.515, 12.276], [4.771, 2.489, 9.053], [2.135, 9.248, 13.505], [4.59, 4.332, 10.934], [3.667, 1.329, 8.677], [3.136, 6.311, 9.867], [2.744, 3.464, 5.603], [8.448, 7.494, 6.829], [5.473, 8.608, 13.083], [3.04, 9.942, 12.347], [3.612, 7.319, 6.559], [9.783, 6.318, 12.687], [7.721, 10.218, 6.09], [0.664, 5.128, 5.91], [2.115, 6.365, 8.608], [6.062, 6.389, 8.298], [8.898, 2.125, 12.315], [2.249, 4.91, 6.151], [8.604, 1.15, 8.384], [9.87, 1.815, 5.927], [2.138, 4.836, 11.904], [10.214, 8.276, 10.845], [8.482, 6.544, 10.199], [9.361, 3.34, 5.589], [0.924, 1.578, 5.462], [7.606, 2.42, 8.199], [9.434, 7.773, 8.107], [8.337, 8.736, 5.788], [9.836, 7.266, 9.603], [4.711, 6.505, 7.437], [5.155, 10.066, 10.874], [7.852, 10.403, 7.703], [6.539, 0.403, 12.956], [9.651, 4.77, 6.333], [9.295, 4.494, 7.905], [0.639, 6.369, 9.286], [6.132, 10.405, 5.745], [3.072, 6.178, 5.503], [0.337, 3.041, 13.813], [4.128, 8.732, 5.973], [7.008, 7.414, 7.523], [8.808, 6.131, 5.998], [6.715, 4.896, 8.287], [2.352, 7.602, 7.569], [1.304, 7.954, 12.957], [8.712, 0.802, 5.347], [3.086, 8.84, 14.772], [2.51, 1.845, 7.658], [6.544, 2.441, 11.057], [6.783, 6.487, 12.454], [8.722, 1.077, 10.002], [8.676, 1.71, 23.579], [8.432, 6.618, 19.508], [5.97, 1.538, 18.283], [1.565, 3.035, 16.512], [6.674, 7.198, 18.519], [8.646, 3.46, 21.625], [9.225, 8.583, 13.524], [9.385, 1.28, 14.917], [0.991, 8.696, 23.653], [7.122, 10.234, 18.133], [5.156, 6.611, 14.701], [4.652, 5.549, 19.831], [4.8, 5.198, 22.109], [8.679, 8.702, 23.589], [8.643, 10.449, 21.633], [1.493, 7.792, 16.596], [5.92, 3.451, 21.813], [3.43, 1.702, 23.591], [8.648, 6.96, 21.624], [7.573, 8.806, 15.931], [0.676, 6.954, 21.824], [3.416, 0.158, 19.578], [10.009, 5.728, 15.288], [9.689, 5.156, 20.066], [3.431, 8.693, 23.579], [7.39, 6.951, 23.206], [9.952, 1.62, 19.888], [10.056, 5.206, 22.111], [6.955, 5.304, 16.43], [7.309, 4.809, 19.276], [7.384, 3.455, 23.206], [3.396, 6.931, 21.631], [8.7, 3.371, 19.451], [8.177, 0.188, 16.194], [10.056, 8.701, 22.122], [3.39, 10.455, 21.635], [3.391, 3.442, 21.626], [3.429, 5.189, 23.586], [10.056, 1.703, 22.118], [0.989, 1.704, 23.648], [0.986, 5.204, 23.643], [7.387, 10.453, 23.214], [3.511, 7.092, 19.389], [9.668, 0.126, 17.732], [0.668, 3.453, 21.827], [2.14, 10.449, 23.223], [6.24, 8.699, 23.637], [0.669, 10.451, 21.839], [0.664, 1.775, 18.004], [7.0, 3.437, 15.858], [6.235, 5.202, 23.635], [7.393, 1.706, 19.791], [8.676, 5.21, 23.576], [0.539, 8.104, 18.296], [5.728, 5.298, 18.074], [3.854, 5.483, 17.237], [10.157, 3.566, 18.053], [2.139, 6.945, 23.216], [8.628, 0.098, 19.535], [4.452, 8.77, 20.009], [4.799, 1.703, 22.115], [9.506, 8.647, 19.817], [6.237, 1.708, 23.638], [7.841, 2.388, 17.438], [4.162, 7.97, 17.364], [4.807, 8.697, 22.113], [1.368, 1.552, 14.884], [5.915, 10.452, 21.829], [9.583, 6.737, 17.891], [2.14, 3.449, 23.214], [5.922, 6.948, 21.815], [4.442, 0.13, 17.72], [1.609, 6.625, 19.029], [3.308, 1.756, 14.709], [2.135, 1.61, 19.191], [2.818, 9.522, 16.731], [2.077, 9.336, 18.745], [2.3, 5.267, 15.145], [3.602, 3.68, 15.957], [7.306, 8.723, 11.227], [3.395, 6.856, 15.714], [0.594, 5.211, 16.932], [5.332, 3.296, 17.444], [0.858, 5.163, 13.515], [6.07, 8.664, 17.366], [5.232, 1.507, 14.018], [6.439, 1.143, 15.744], [4.826, 1.555, 19.933], [1.44, 0.47, 16.569], [5.38, 3.368, 14.649], [4.218, 1.834, 11.782], [8.45, 6.889, 14.542]]}, "structure_after_r2SCAN": {"cell_angstrom": [10.5, 10.5, 29.0], "elements": "Si Si Si O Si O Si O O O O Si Si Si Si O O Si O Si Si O O Si O Si O O Si O O Si O Si O Si Si O Si Si Si O O O O O O O O Si O O O O Si O O O O O O O O O O O O O O O O O O Hf Hf O O O O O O O O O Hf O O O O O O O O Hf O O O Hf O Hf O O Hf O Hf Hf Hf O O O Hf O O Hf Hf O O Hf O O Hf Hf O O O Hf Hf O O Hf Hf O Hf O O O O Hf Hf O O Hf O O O O O Sc O O Lu O Sc Lu O Lu Sc Sc O O O O O Lu", "tags": "10111100011101110101110110100110100001000111000001010100100100000101011121111211211122212221211122121122112222222211222211212111121121211212122111111111111111111111", "positions_angstrom": [[3.444, 5.472, 11.178], [4.583, 10.281, 6.272], [7.21, 7.08, 10.889], [1.305, 10.512, 13.621], [10.166, 7.988, 12.482], [8.484, 3.747, 10.193], [7.96, 3.932, 8.658], [3.571, 0.845, 5.514], [2.392, 4.998, 7.776], [8.514, 3.743, 14.215], [5.97, 6.836, 9.86], [5.387, 6.984, 13.051], [2.43, 1.911, 6.031], [3.886, 0.24, 11.168], [5.053, 2.818, 10.661], [2.949, 0.633, 9.926], [4.439, 0.126, 7.875], [9.473, 2.577, 13.698], [9.932, 1.533, 7.53], [8.173, 2.317, 10.901], [6.344, 9.601, 11.968], [4.093, 6.524, 12.231], [4.771, 2.489, 9.053], [2.23, 9.239, 13.332], [4.604, 4.318, 10.938], [3.667, 1.329, 8.677], [3.181, 6.322, 9.823], [2.744, 3.464, 5.603], [8.448, 7.494, 6.829], [5.554, 8.586, 12.954], [3.134, 9.714, 12.089], [3.612, 7.319, 6.559], [9.698, 6.442, 12.712], [7.721, 10.218, 6.09], [0.664, 5.128, 5.91], [2.115, 6.365, 8.608], [6.062, 6.389, 8.298], [8.957, 2.095, 12.268], [2.249, 4.91, 6.151], [8.604, 1.15, 8.384], [9.87, 1.815, 5.927], [2.135, 4.841, 11.791], [10.188, 8.313, 10.851], [8.525, 6.489, 10.162], [9.361, 3.34, 5.589], [0.924, 1.578, 5.462], [7.606, 2.42, 8.199], [9.434, 7.773, 8.107], [8.337, 8.736, 5.788], [9.846, 7.283, 9.607], [4.711, 6.505, 7.437], [5.31, 10.099, 10.782], [7.852, 10.403, 7.703], [6.708, 0.351, 12.889], [9.651, 4.77, 6.333], [9.295, 4.494, 7.905], [0.658, 6.398, 9.306], [6.132, 10.405, 5.745], [3.072, 6.178, 5.503], [0.52, 3.1, 13.591], [4.128, 8.732, 5.973], [7.008, 7.414, 7.523], [8.808, 6.131, 5.998], [6.715, 4.896, 8.287], [2.352, 7.602, 7.569], [1.297, 7.958, 12.932], [8.712, 0.802, 5.347], [3.251, 8.907, 14.56], [2.51, 1.845, 7.658], [6.561, 2.456, 11.093], [6.788, 6.416, 12.352], [8.708, 1.057, 9.994], [8.79, 1.919, 23.283], [8.541, 6.828, 19.224], [6.154, 1.757, 18.034], [1.765, 3.111, 16.273], [6.792, 7.406, 18.284], [8.76, 3.67, 21.328], [9.296, 8.726, 13.622], [9.626, 1.376, 14.805], [1.106, 8.905, 23.356], [7.298, 10.466, 17.85], [5.207, 6.606, 14.587], [4.75, 5.803, 19.527], [4.915, 5.407, 21.812], [8.794, 8.911, 23.292], [8.758, 10.658, 21.336], [1.595, 8.034, 16.296], [6.035, 3.661, 21.516], [3.545, 1.912, 23.294], [8.763, 7.169, 21.327], [7.563, 8.853, 15.799], [0.79, 7.164, 21.527], [3.59, 0.303, 19.292], [10.19, 5.77, 15.251], [9.802, 5.371, 19.755], [3.546, 8.902, 23.283], [7.504, 7.16, 22.909], [10.072, 1.796, 19.586], [10.17, 5.415, 21.814], [7.145, 5.533, 16.141], [7.411, 5.021, 18.97], [7.499, 3.665, 22.909], [3.511, 7.141, 21.334], [8.816, 3.578, 19.147], [8.329, 0.166, 15.9], [10.17, 8.91, 21.825], [3.505, 10.664, 21.338], [3.506, 3.652, 21.329], [3.544, 5.398, 23.289], [10.171, 1.913, 21.821], [1.104, 1.913, 23.351], [1.101, 5.413, 23.346], [7.502, 10.662, 22.917], [3.529, 7.323, 19.138], [9.83, 0.172, 17.453], [0.783, 3.663, 21.53], [2.255, 10.659, 22.926], [6.355, 8.908, 23.34], [0.784, 10.66, 21.543], [0.792, 1.892, 17.73], [7.174, 3.628, 15.65], [6.349, 5.412, 23.338], [7.515, 1.886, 19.565], [8.791, 5.419, 23.279], [0.609, 8.347, 17.962], [5.821, 5.563, 17.799], [3.903, 5.548, 16.993], [10.375, 3.714, 17.843], [2.254, 7.155, 22.919], [8.766, 0.288, 19.264], [4.654, 8.954, 19.71], [4.914, 1.912, 21.818], [9.654, 8.852, 19.577], [6.352, 1.918, 23.342], [8.003, 2.722, 17.304], [4.266, 8.022, 17.165], [4.922, 8.906, 21.816], [1.582, 1.639, 14.657], [6.03, 10.662, 21.532], [9.647, 7.015, 17.58], [2.254, 3.659, 22.917], [6.036, 7.157, 21.518], [4.645, 0.213, 17.446], [1.661, 6.765, 18.634], [3.54, 1.776, 14.552], [2.221, 1.663, 18.939], [2.979, 9.636, 16.463], [2.287, 9.356, 18.559], [2.405, 5.362, 14.915], [3.778, 3.813, 15.67], [7.424, 8.674, 11.172], [3.46, 6.943, 15.495], [0.878, 5.328, 16.854], [5.502, 3.503, 17.164], [0.868, 5.282, 13.394], [6.078, 8.92, 17.27], [5.442, 1.612, 13.832], [6.713, 1.336, 15.564], [4.935, 1.756, 19.627], [1.605, 0.553, 16.341], [5.579, 3.488, 14.4], [4.27, 1.77, 11.752], [8.548, 6.924, 14.714]]}, "run_times": ["melt and quench of 2 cells with the learned potential PET-MAD, 64 runs (164 atoms): 2,068 to 5,318 s each on 4 vCPUs (AMD EPYC, Intel Xeon).", "r²SCAN relaxation, 128 runs (164 atoms): 130 to 958 s each on 16 vCPUs (AMD EPYC, Intel Xeon).", "HSE06 single point, 4 runs (164 atoms): 495 to 709 s each on 16 vCPUs (AMD EPYC)."]}